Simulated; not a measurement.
{"formula": "MnFeAlSi", "space_group": "Pmmm", "property": "Bader charges", "method": {"name": "r²SCAN, with Bader's analysis of the density", "program": "our DFT code", "known_error": "In our tests on over 100 crystals, our DFT code's and VASP's mean charges of an element differed by 0.01 e in the median, and by about 0.3 e at most, in perchlorates, where our DFT code's match a calculation with all the electrons."}, "notes": ["A Bader charge is not an oxidation state: in a salt it's usually smaller, and in an alloy it also counts how the atoms share the space.", "Our own script averages the atoms' charges, and gives any maximum of the density on a bond between two like atoms of a non-metal or metalloid to those atoms.", "Electrons between the atoms, as in an electride, count as an atom's unless the density has a maximum there.", "The remaining notes are on the crystal's structure and ground state.", "r²SCAN puts the magnetic metals Cr, Fe and Co too low in energy beside many of their compounds, so one that has been made can seem unstable, most of all where that element is among its competing phases.", "r²SCAN can give a metal moments that are too large, or that the real one lacks, and can choose the wrong order."], "caution": "The crystal's structure or ground state is in some doubt; see the notes after the results.", "values": {"mean_charges_e": {"Mn": 0.01, "Fe": -0.48, "Al": 1.79, "Si": -1.33}, "mean_basin_volumes_Å3": {"Mn": 12.1, "Fe": 13.4, "Al": 6.0, "Si": 17.8}}, "structure": {"cell": {"a": 3.629, "b": 3.634, "c": 3.74}, "sites": [["Mn", "1a", 0, 0, 0], ["Fe", "1g", 0, 0.5, 0.5], ["Al", "1d", 0.5, 0, 0.5], ["Si", "1f", 0.5, 0.5, 0]], "relaxed_in": "r²SCAN", "starting_structure": "a calculated one from the Alexandria database"}, "ground_state": {"method": "r²SCAN", "program": "our DFT code", "energy_above_hull_meV_per_atom": 46, "magnetic_order": "antiferromagnetic"}, "notes_on_the_results": {"notes": ["The remaining notes are on the crystal's structure and ground state.", "The crystal's relaxation moved far from the starting structure."]}, "run_times": {"this_property": ["Our DFT code, r²SCAN single point with Bader charges (8 atoms, 2,288 k-points, spin-polarised): 17 s on 16 vCPUs (AMD EPYC)."]}}